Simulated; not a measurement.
{"material": "amorphous AlInO₃ on GaN", "family": "amorphous insulators on GaN and silicon carbide", "design": {"channel": "GaN", "host": "Al", "guest": "In", "share": 0.5, "nitrogen": 0}, "what": "one periodic stack of amorphous AlInO₃ and GaN(0001), with two interfaces", "formula": "Al25Ga120In25H18N120O84", "method": "Quenched from the melt with the learned potential PET-MAD, and partly relaxed in r²SCAN with the channel's inner planes held. The barriers use this stack's line-up, HSE06 edges for the channel, and dielectric-dependent PBE0 edges for the vibrating glass. The channel is two mirrored halves, whose backs are capped with hydrogen and face each other across a gap.", "check_against_measurements": {"summary": "Barriers for holes were compared with 18 photoemission values from three groups, mostly of simple oxides on GaN. A change of insulator within one group's values was 0.63 eV off, against 1.03 eV for predicting no change, but among the metal oxides alone it was hardly better than predicting no change. Barriers for electrons failed the same check (1.6 eV off, no better than no change), and oxynitrides, the interface's own dipole and the other properties are unchecked.", "properties": {"barrier for holes": {"bar": "missed, with an error in a change of 0.63 eV, where 0.5 was allowed and predicting no change gives 1.03", "least_change_taken_as_resolved": "0.65 eV"}}, "failed": {"barrier for electrons": "an error in a change of 1.63 eV, against a bar of 0.50 and 1.60 for predicting no change"}}, "known_limit": "Against 12 measured cases on GaN and SiC, ten of this method's conduction edges were within about 0.8 eV, as often high as low. MgO's was about 3 eV too low, and that of an oxide of Al and Ti 1.5 eV too high. So a change in the barrier for electrons between insulators was no better than predicting none.", "caveats": ["By our own rule, a cell is partly crystallised if its cations' strongest Bragg peak is over half a perfect crystal's. Glassy ones have 0.15 to 0.4 of it, and some lie between.", "The hybrid's gaps of these glasses can miss those of real films by about 2 eV either way. Silica's is 9.9 eV against a measured 8.9 (Afanas'ev and Stesmans, 2000), and MgO's barriers on GaN are 2.3 eV for holes and 0.1 for electrons, against a measured 1.2 and 2.8 (Supardan and colleagues, 2019)."], "against_photoemission": "This very pair wasn't compared. In the check's Al₂O₃ on GaN, the insulator's conduction edge over the channel's valence edge is 0.13 eV above the median of 3 series of measurements (whose values span 0.8 eV), and the barrier for holes is within 0.1 eV of the median of 2 series of measurements (whose values span 0.8 eV). In the check's Al₀.₆₄Ti₀.₃₆O₁.₆₈ on GaN, the insulator's conduction edge over the channel's valence edge is 1.55 eV above one group's measured value, and the barrier for holes is 0.66 eV above one group's measured value. This design may miss by another amount.", "quench_ps": 13.8, "partly_crystallised": false, "strongest_bragg_peak_of_the_cations": 0.27, "barriers_ev": {"electrons": -0.15, "holes": 1.248}, "r2scan_gap_at_one_k_point_ev": 2.316, "largest_force_left_ev_angstrom": 0.094, "structure_from_learned_potential": {"lattice_angstrom": [[9.567, 5.524, 0.0], [-9.567, 5.524, 0.0], [0.0, 0.0, 46.388]], "sites_fractional": [["Ga", 0.9943, 0.4931, 0.6044], ["Ga", 0.1659, 0.8345, 0.6041], ["Ga", 0.9946, 0.9975, 0.6038], ["Ga", 0.1592, 0.3255, 0.6059], ["Ga", 0.3234, 0.6603, 0.605], ["Ga", 0.3291, 0.1601, 0.6067], ["Ga", 0.4947, 0.493, 0.6069], ["Ga", 0.6613, 0.8285, 0.604], ["Ga", 0.4979, 0.996, 0.6021], ["Ga", 0.6643, 0.3292, 0.6051], ["Ga", 0.8339, 0.6663, 0.6063], ["Ga", 0.8295, 0.164, 0.6042], ["N", 0.1597, 0.6636, 0.5912], ["N", 0.3317, 0.9984, 0.5903], ["N", 0.1656, 0.1635, 0.5916], ["N", 0.3278, 0.4949, 0.5924], ["N", 0.4921, 0.8251, 0.5906], ["N", 0.4959, 0.327, 0.5921], ["N", 0.6635, 0.6602, 0.5923], ["N", 0.8276, 0.9966, 0.5904], ["N", 0.6638, 0.1642, 0.5902], ["N", 0.8295, 0.4974, 0.5916], ["N", 0.9976, 0.8316, 0.5908], ["N", 0.9974, 0.3295, 0.5904], ["Ga", 0.1659, 0.6663, 0.549], ["Ga", 0.3329, 0.0004, 0.5486], ["Ga", 0.1672, 0.1666, 0.5493], ["Ga", 0.3328, 0.4991, 0.5497], ["Ga", 0.4989, 0.8318, 0.5486], ["Ga", 0.4993, 0.3323, 0.5497], ["Ga", 0.6663, 0.6651, 0.5497], ["Ga", 0.8327, 0.9999, 0.5487], ["Ga", 0.6669, 0.1671, 0.5485], ["Ga", 0.8328, 0.4999, 0.5493], ["Ga", 0.9995, 0.8328, 0.5489], ["Ga", 0.0001, 0.3329, 0.5487], ["N", 0.0, 0.5, 0.5351], ["N", 0.1667, 0.8333, 0.5351], ["N", 0.0, 0.0, 0.5351], ["N", 0.1667, 0.3333, 0.5351], ["N", 0.3333, 0.6667, 0.5351], ["N", 0.3333, 0.1667, 0.5351], ["N", 0.5, 0.5, 0.5351], ["N", 0.6667, 0.8333, 0.5351], ["N", 0.5, 0.0, 0.5351], ["N", 0.6667, 0.3333, 0.5351], ["N", 0.8333, 0.6667, 0.5351], ["N", 0.8333, 0.1667, 0.5351], ["Ga", 0.0, 0.5, 0.4929], ["Ga", 0.1667, 0.8333, 0.4929], ["Ga", 0.0, 0.0, 0.4929], ["Ga", 0.1667, 0.3333, 0.4929], ["Ga", 0.3333, 0.6667, 0.4929], ["Ga", 0.3333, 0.1667, 0.4929], ["Ga", 0.5, 0.5, 0.4929], ["Ga", 0.6667, 0.8333, 0.4929], ["Ga", 0.5, 0.0, 0.4929], ["Ga", 0.6667, 0.3333, 0.4929], ["Ga", 0.8333, 0.6667, 0.4929], ["Ga", 0.8333, 0.1667, 0.4929], ["N", 0.1667, 0.6667, 0.4791], ["N", 0.3333, 1.0, 0.4791], ["N", 0.1667, 0.1667, 0.4791], ["N", 0.3333, 0.5, 0.4791], ["N", 0.5, 0.8333, 0.4791], ["N", 0.5, 0.3333, 0.4791], ["N", 0.6667, 0.6667, 0.4791], ["N", 0.8333, 1.0, 0.4791], ["N", 0.6667, 0.1667, 0.4791], ["N", 0.8333, 0.5, 0.4791], ["N", 0.0, 0.8333, 0.4791], ["N", 1.0, 0.3333, 0.4791], ["Ga", 0.1667, 0.6667, 0.4369], ["Ga", 0.3333, 1.0, 0.4369], ["Ga", 0.1667, 0.1667, 0.4369], ["Ga", 0.3333, 0.5, 0.4369], ["Ga", 0.5, 0.8333, 0.4369], ["Ga", 0.5, 0.3333, 0.4369], ["Ga", 0.6667, 0.6667, 0.4369], ["Ga", 0.8333, 1.0, 0.4369], ["Ga", 0.6667, 0.1667, 0.4369], ["Ga", 0.8333, 0.5, 0.4369], ["Ga", 0.0, 0.8333, 0.4369], ["Ga", 1.0, 0.3333, 0.4369], ["N", 0.0, 0.5, 0.4231], ["N", 0.1667, 0.8333, 0.4231], ["N", 0.0, 0.0, 0.4231], ["N", 0.1667, 0.3333, 0.4231], ["N", 0.3333, 0.6667, 0.4231], ["N", 0.3333, 0.1667, 0.4231], ["N", 0.5, 0.5, 0.4231], ["N", 0.6667, 0.8333, 0.4231], ["N", 0.5, 0.0, 0.4231], ["N", 0.6667, 0.3333, 0.4231], ["N", 0.8333, 0.6667, 0.4231], ["N", 0.8333, 0.1667, 0.4231], ["Ga", 0.0, 0.5, 0.3809], ["Ga", 0.1667, 0.8333, 0.3809], ["Ga", 0.0, 0.0, 0.3809], ["Ga", 0.1667, 0.3333, 0.3809], ["Ga", 0.3333, 0.6667, 0.3809], ["Ga", 0.3333, 0.1667, 0.3809], ["Ga", 0.5, 0.5, 0.3809], ["Ga", 0.6667, 0.8333, 0.3809], ["Ga", 0.5, 0.0, 0.3809], ["Ga", 0.6667, 0.3333, 0.3809], ["Ga", 0.8333, 0.6667, 0.3809], ["Ga", 0.8333, 0.1667, 0.3809], ["N", 0.1667, 0.6667, 0.3671], ["N", 0.3333, 1.0, 0.3671], ["N", 0.1667, 0.1667, 0.3671], ["N", 0.3333, 0.5, 0.3671], ["N", 0.5, 0.8333, 0.3671], ["N", 0.5, 0.3333, 0.3671], ["N", 0.6667, 0.6667, 0.3671], ["N", 0.8333, 1.0, 0.3671], ["N", 0.6667, 0.1667, 0.3671], ["N", 0.8333, 0.5, 0.3671], ["N", 0.0, 0.8333, 0.3671], ["N", 1.0, 0.3333, 0.3671], ["H", 0.3333, 1.0, 0.3451], ["H", 0.1667, 0.1667, 0.3451], ["H", 0.3333, 0.5, 0.3451], ["H", 0.5, 0.8333, 0.3451], ["H", 0.6667, 0.6667, 0.3451], ["H", 0.6667, 0.1667, 0.3451], ["H", 0.8333, 0.5, 0.3451], ["H", 0.0, 0.8333, 0.3451], ["H", 1.0, 0.3333, 0.3451], ["Ga", 0.0029, 0.5005, 0.9973], ["Ga", 0.1667, 0.8344, 0.9981], ["Ga", 0.0017, 0.0019, 0.0029], ["Ga", 0.1672, 0.3347, 0.0004], ["Ga", 0.3346, 0.6701, 0.9988], ["Ga", 0.335, 0.1678, 0.0029], ["Ga", 0.5039, 0.5028, 0.9986], ["Ga", 0.6693, 0.8331, 0.0007], ["Ga", 0.4983, 0.9975, 0.0001], ["Ga", 0.6712, 0.3333, 0.9998], ["Ga", 0.8371, 0.6696, 0.9987], ["Ga", 0.8294, 0.1654, 0.0003], ["N", 0.1667, 0.6658, 0.0129], ["N", 0.3343, 0.9999, 0.0143], ["N", 0.1681, 0.17, 0.0154], ["N", 0.3356, 0.5032, 0.0126], ["N", 0.5013, 0.8325, 0.0135], ["N", 0.5056, 0.337, 0.0135], ["N", 0.6693, 0.6671, 0.0137], ["N", 0.8328, 0.0008, 0.0147], ["N", 0.6638, 0.1647, 0.0141], ["N", 0.837, 0.5003, 0.0126], ["N", 0.0034, 0.8357, 0.014], ["N", 0.9981, 0.332, 0.0131], ["Ga", 0.1664, 0.6663, 0.055], ["Ga", 0.3331, 0.9991, 0.0559], ["Ga", 0.1668, 0.1675, 0.0568], ["Ga", 0.3342, 0.5009, 0.0552], ["Ga", 0.5, 0.833, 0.0557], ["Ga", 0.5016, 0.3347, 0.0557], ["Ga", 0.6674, 0.6665, 0.0556], ["Ga", 0.833, 0.0002, 0.0564], ["Ga", 0.6661, 0.1664, 0.056], ["Ga", 0.8344, 0.5002, 0.0551], ["Ga", 0.0008, 0.833, 0.0558], ["Ga", 0.9997, 0.3336, 0.0554], ["N", 0.0, 0.5, 0.0698], ["N", 0.1667, 0.8333, 0.0698], ["N", 0.0, 0.0, 0.0698], ["N", 0.1667, 0.3333, 0.0698], ["N", 0.3333, 0.6667, 0.0698], ["N", 0.3333, 0.1667, 0.0698], ["N", 0.5, 0.5, 0.0698], ["N", 0.6667, 0.8333, 0.0698], ["N", 0.5, 0.0, 0.0698], ["N", 0.6667, 0.3333, 0.0698], ["N", 0.8333, 0.6667, 0.0698], ["N", 0.8333, 0.1667, 0.0698], ["Ga", 0.0, 0.5, 0.112], ["Ga", 0.1667, 0.8333, 0.112], ["Ga", 0.0, 0.0, 0.112], ["Ga", 0.1667, 0.3333, 0.112], ["Ga", 0.3333, 0.6667, 0.112], ["Ga", 0.3333, 0.1667, 0.112], ["Ga", 0.5, 0.5, 0.112], ["Ga", 0.6667, 0.8333, 0.112], ["Ga", 0.5, 0.0, 0.112], ["Ga", 0.6667, 0.3333, 0.112], ["Ga", 0.8333, 0.6667, 0.112], ["Ga", 0.8333, 0.1667, 0.112], ["N", 0.1667, 0.6667, 0.1258], ["N", 0.3333, 1.0, 0.1258], ["N", 0.1667, 0.1667, 0.1258], ["N", 0.3333, 0.5, 0.1258], ["N", 0.5, 0.8333, 0.1258], ["N", 0.5, 0.3333, 0.1258], ["N", 0.6667, 0.6667, 0.1258], ["N", 0.8333, 1.0, 0.1258], ["N", 0.6667, 0.1667, 0.1258], ["N", 0.8333, 0.5, 0.1258], ["N", 0.0, 0.8333, 0.1258], ["N", 1.0, 0.3333, 0.1258], ["Ga", 0.1667, 0.6667, 0.168], ["Ga", 0.3333, 1.0, 0.168], ["Ga", 0.1667, 0.1667, 0.168], ["Ga", 0.3333, 0.5, 0.168], ["Ga", 0.5, 0.8333, 0.168], ["Ga", 0.5, 0.3333, 0.168], ["Ga", 0.6667, 0.6667, 0.168], ["Ga", 0.8333, 1.0, 0.168], ["Ga", 0.6667, 0.1667, 0.168], ["Ga", 0.8333, 0.5, 0.168], ["Ga", 0.0, 0.8333, 0.168], ["Ga", 1.0, 0.3333, 0.168], ["N", 0.0, 0.5, 0.1818], ["N", 0.1667, 0.8333, 0.1818], ["N", 0.0, 0.0, 0.1818], ["N", 0.1667, 0.3333, 0.1818], ["N", 0.3333, 0.6667, 0.1818], ["N", 0.3333, 0.1667, 0.1818], ["N", 0.5, 0.5, 0.1818], ["N", 0.6667, 0.8333, 0.1818], ["N", 0.5, 0.0, 0.1818], ["N", 0.6667, 0.3333, 0.1818], ["N", 0.8333, 0.6667, 0.1818], ["N", 0.8333, 0.1667, 0.1818], ["Ga", 0.0, 0.5, 0.224], ["Ga", 0.1667, 0.8333, 0.224], ["Ga", 0.0, 0.0, 0.224], ["Ga", 0.1667, 0.3333, 0.224], ["Ga", 0.3333, 0.6667, 0.224], ["Ga", 0.3333, 0.1667, 0.224], ["Ga", 0.5, 0.5, 0.224], ["Ga", 0.6667, 0.8333, 0.224], ["Ga", 0.5, 0.0, 0.224], ["Ga", 0.6667, 0.3333, 0.224], ["Ga", 0.8333, 0.6667, 0.224], ["Ga", 0.8333, 0.1667, 0.224], ["N", 0.1667, 0.6667, 0.2378], ["N", 0.3333, 1.0, 0.2378], ["N", 0.1667, 0.1667, 0.2378], ["N", 0.3333, 0.5, 0.2378], ["N", 0.5, 0.8333, 0.2378], ["N", 0.5, 0.3333, 0.2378], ["N", 0.6667, 0.6667, 0.2378], ["N", 0.8333, 1.0, 0.2378], ["N", 0.6667, 0.1667, 0.2378], ["N", 0.8333, 0.5, 0.2378], ["N", 0.0, 0.8333, 0.2378], ["N", 1.0, 0.3333, 0.2378], ["H", 0.3333, 1.0, 0.2597], ["H", 0.1667, 0.1667, 0.2597], ["H", 0.3333, 0.5, 0.2597], ["H", 0.5, 0.8333, 0.2597], ["H", 0.6667, 0.6667, 0.2597], ["H", 0.6667, 0.1667, 0.2597], ["H", 0.8333, 0.5, 0.2597], ["H", 0.0, 0.8333, 0.2597], ["H", 1.0, 0.3333, 0.2597], ["O", 0.1089, 0.1829, 0.8155], ["O", 0.3119, 0.2999, 0.6937], ["O", 0.1742, 0.3702, 0.7614], ["O", 0.1942, 0.8421, 0.96], ["Al", 0.423, 0.4713, 0.8836], ["Al", 0.8715, 0.7042, 0.9252], ["Al", 0.0317, 0.0133, 0.8975], ["O", 0.1457, 0.0876, 0.7419], ["In", 0.3137, 0.8316, 0.7358], ["In", 0.4949, 0.3201, 0.6748], ["Al", 0.7572, 0.0058, 0.774], ["O", 0.9519, 0.1505, 0.692], ["Al", 0.0239, 0.6931, 0.7601], ["In", 0.709, 0.5358, 0.8753], ["Al", 0.2659, 0.0582, 0.7611], ["O", 0.8506, 0.1187, 0.8025], ["O", 0.4011, 0.0512, 0.7417], ["In", 0.4979, 0.3282, 0.9403], ["O", 0.4939, 0.0096, 0.8614], ["O", 0.128, 0.461, 0.6867], ["Al", 0.9347, 0.0524, 0.8305], ["O", 0.4906, 0.7887, 0.7402], ["O", 0.7289, 0.115, 0.7472], ["Al", 0.0256, 0.7965, 0.6648], ["Al", 0.6967, 0.5232, 0.7367], ["In", 0.4946, 0.1889, 0.877], ["In", 0.7515, 0.0477, 0.8836], ["O", 0.283, 0.3721, 0.8612], ["O", 0.5196, 0.5112, 0.9589], ["O", 0.1439, 0.4602, 0.8297], ["In", 0.7063, 0.7478, 0.8259], ["O", 0.8063, 0.6324, 0.8372], ["O", 0.3598, 0.1817, 0.8439], ["Al", 0.6218, 0.1383, 0.9408], ["O", 0.8663, 0.6806, 0.9611], ["O", 0.7371, 0.1992, 0.9099], ["In", 0.8864, 0.396, 0.924], ["O", 0.5133, 0.3871, 0.8962], ["O", 0.1388, 0.8595, 0.7461], ["O", 0.5484, 0.6052, 0.8602], ["In", 0.4859, 0.8232, 0.6685], ["Al", 0.4702, 0.7715, 0.7781], ["O", 0.8909, 0.2408, 0.8573], ["O", 0.0244, 0.485, 0.9578], ["In", 0.5151, 0.3168, 0.8118], ["Al", 0.0359, 0.4181, 0.8606], ["O", 0.8982, 0.4278, 0.8025], ["Al", 0.5782, 0.7145, 0.7206], ["O", 0.3245, 0.8455, 0.6887], ["O", 0.5145, 0.5052, 0.8072], ["O", 0.3732, 0.7438, 0.8483], ["O", 0.8193, 0.2882, 0.6905], ["O", 0.79, 0.133, 0.9606], ["Al", 0.3322, 0.8422, 0.9433], ["O", 0.7537, 0.8198, 0.7083], ["O", 0.0461, 0.9252, 0.6896], ["O", 0.9929, 0.555, 0.8555], ["O", 0.2238, 0.9906, 0.7971], ["O", 0.1278, 0.619, 0.7531], ["In", 0.8137, 0.9428, 0.6707], ["In", 0.7663, 0.2382, 0.8231], ["Al", 0.0705, 0.8725, 0.815], ["O", 0.8223, 0.1789, 0.6436], ["In", 0.5669, 0.7035, 0.9301], ["O", 0.0107, 0.7055, 0.7981], ["O", 0.3166, 0.1298, 0.6473], ["O", 0.4671, 0.6538, 0.691], ["O", 0.4942, 0.9824, 0.9594], ["O", 0.6688, 0.3065, 0.9592], ["O", 0.5044, 0.1399, 0.684], ["O", 0.8687, 0.6763, 0.6458], ["O", 0.387, 0.8647, 0.7842], ["Al", 0.3561, 0.9965, 0.6643], ["O", 0.2895, 0.8007, 0.9052], ["O", 0.6419, 0.8406, 0.7906], ["In", 0.9592, 0.8883, 0.731], ["O", 0.3816, 0.5531, 0.9105], ["O", 0.8811, 0.0148, 0.9122], ["O", 0.0508, 0.0684, 0.8617], ["O", 0.0684, 0.4412, 0.8988], ["O", 0.1268, 0.2989, 0.6458], ["Al", 0.9804, 0.3071, 0.6669], ["In", 0.3141, 0.4694, 0.6729], ["In", 0.59, 0.1898, 0.7571], ["O", 0.7002, 0.8485, 0.9609], ["In", 0.3918, 0.441, 0.7675], ["O", 0.8681, 0.6665, 0.743], ["O", 0.1831, 0.8556, 0.6443], ["O", 0.0031, 0.0416, 0.9636], ["In", 0.1165, 0.4897, 0.7862], ["O", 0.671, 0.3218, 0.6456], ["O", 0.5685, 0.8731, 0.9037], ["Al", 0.211, 0.2027, 0.8464], ["O", 0.355, 0.6003, 0.7884], ["O", 0.0308, 0.6596, 0.6847], ["O", 0.1612, 0.8605, 0.8459], ["In", 0.2042, 0.4992, 0.9347], ["O", 0.008, 0.8431, 0.9045], ["O", 0.5648, 0.5726, 0.7409], ["Al", 0.1688, 0.1722, 0.9487], ["O", 0.9274, 0.9013, 0.8126], ["Al", 0.1439, 0.6091, 0.6683], ["In", 0.3642, 0.9443, 0.8226], ["In", 0.3642, 0.5607, 0.8329], ["O", 0.298, 0.6528, 0.6455], ["O", 0.7693, 0.9405, 0.8489], ["O", 0.1729, 0.3284, 0.96], ["In", 0.1412, 0.1344, 0.6739], ["O", 0.3735, 0.2453, 0.7754], ["O", 0.9954, 0.4757, 0.6446], ["O", 0.1794, 0.1505, 0.9128], ["O", 0.8855, 0.0047, 0.7532], ["O", 0.6742, 0.4638, 0.7001], ["Al", 0.6622, 0.1593, 0.6649], ["O", 0.8771, 0.5641, 0.9059], ["O", 0.6475, 0.8291, 0.6431], ["In", 0.8324, 0.4894, 0.6725], ["O", 0.6677, 0.0156, 0.6874], ["O", 0.321, 0.1876, 0.9641], ["O", 0.9831, 0.9892, 0.6432], ["Al", 0.8005, 0.1384, 0.7116], ["O", 0.3454, 0.691, 0.9576], ["O", 0.4841, 0.1473, 0.9202], ["O", 0.5704, 0.1554, 0.8031], ["O", 0.7166, 0.676, 0.9089], ["O", 0.659, 0.3428, 0.8496], ["O", 0.6644, 0.3951, 0.7621], ["Al", 0.4315, 0.8427, 0.8797], ["In", 0.0704, 0.1655, 0.772], ["Al", 0.915, 0.5699, 0.8231], ["O", 0.4643, 0.4553, 0.6455], ["In", 0.095, 0.7349, 0.8823], ["Al", 0.8402, 0.011, 0.9486], ["O", 0.4993, 0.9997, 0.6423]]}, "structure_after_r2scan": {"lattice_angstrom": [[9.567, 5.524, 0.0], [-9.567, 5.524, 0.0], [0.0, 0.0, 46.388]], "sites_fractional": [["Ga", 0.995, 0.4941, 0.6045], ["Ga", 0.1662, 0.8355, 0.6041], ["Ga", 0.9949, 0.9988, 0.6039], ["Ga", 0.1597, 0.3266, 0.6058], ["Ga", 0.3241, 0.6616, 0.6051], ["Ga", 0.3293, 0.1608, 0.6066], ["Ga", 0.4951, 0.4939, 0.6068], ["Ga", 0.6615, 0.8293, 0.6041], ["Ga", 0.4984, 0.9972, 0.6023], ["Ga", 0.6647, 0.3304, 0.605], ["Ga", 0.8349, 0.6675, 0.6062], ["Ga", 0.8299, 0.165, 0.6043], ["N", 0.1603, 0.6646, 0.5913], ["N", 0.3321, 0.9992, 0.5904], ["N", 0.1661, 0.1646, 0.5916], ["N", 0.3282, 0.4961, 0.5924], ["N", 0.4925, 0.8263, 0.5908], ["N", 0.4962, 0.3279, 0.5921], ["N", 0.6643, 0.6615, 0.5924], ["N", 0.8278, 0.9975, 0.5905], ["N", 0.6643, 0.1653, 0.5902], ["N", 0.8303, 0.4984, 0.5916], ["N", 0.9985, 0.8332, 0.5908], ["N", 0.9977, 0.3304, 0.5905], ["Ga", 0.1659, 0.6665, 0.549], ["Ga", 0.333, 0.0005, 0.5486], ["Ga", 0.1673, 0.1668, 0.5493], ["Ga", 0.3327, 0.4993, 0.5497], ["Ga", 0.4989, 0.832, 0.5487], ["Ga", 0.4993, 0.3324, 0.5497], ["Ga", 0.6665, 0.6654, 0.5497], ["Ga", 0.8327, 1.0, 0.5487], ["Ga", 0.6669, 0.1672, 0.5485], ["Ga", 0.8329, 0.5001, 0.5493], ["Ga", 0.9996, 0.8331, 0.5489], ["Ga", 0.0001, 0.333, 0.5488], ["N", 0.0, 0.5, 0.5351], ["N", 0.1667, 0.8333, 0.5351], ["N", 0.0, 0.0, 0.5351], ["N", 0.1667, 0.3333, 0.5351], ["N", 0.3333, 0.6667, 0.5351], ["N", 0.3333, 0.1667, 0.5351], ["N", 0.5, 0.5, 0.5351], ["N", 0.6667, 0.8333, 0.5351], ["N", 0.5, 0.0, 0.5351], ["N", 0.6667, 0.3333, 0.5351], ["N", 0.8333, 0.6667, 0.5351], ["N", 0.8333, 0.1667, 0.5351], ["Ga", 0.0, 0.5, 0.4929], ["Ga", 0.1667, 0.8333, 0.4929], ["Ga", 0.0, 0.0, 0.4929], ["Ga", 0.1667, 0.3333, 0.4929], ["Ga", 0.3333, 0.6667, 0.4929], ["Ga", 0.3333, 0.1667, 0.4929], ["Ga", 0.5, 0.5, 0.4929], ["Ga", 0.6667, 0.8333, 0.4929], ["Ga", 0.5, 0.0, 0.4929], ["Ga", 0.6667, 0.3333, 0.4929], ["Ga", 0.8333, 0.6667, 0.4929], ["Ga", 0.8333, 0.1667, 0.4929], ["N", 0.1667, 0.6667, 0.4791], ["N", 0.3333, 1.0, 0.4791], ["N", 0.1667, 0.1667, 0.4791], ["N", 0.3333, 0.5, 0.4791], ["N", 0.5, 0.8333, 0.4791], ["N", 0.5, 0.3333, 0.4791], ["N", 0.6667, 0.6667, 0.4791], ["N", 0.8333, 1.0, 0.4791], ["N", 0.6667, 0.1667, 0.4791], ["N", 0.8333, 0.5, 0.4791], ["N", 0.0, 0.8333, 0.4791], ["N", 1.0, 0.3333, 0.4791], ["Ga", 0.1667, 0.6667, 0.4369], ["Ga", 0.3333, 1.0, 0.4369], ["Ga", 0.1667, 0.1667, 0.4369], ["Ga", 0.3333, 0.5, 0.4369], ["Ga", 0.5, 0.8333, 0.4369], ["Ga", 0.5, 0.3333, 0.4369], ["Ga", 0.6667, 0.6667, 0.4369], ["Ga", 0.8333, 1.0, 0.4369], ["Ga", 0.6667, 0.1667, 0.4369], ["Ga", 0.8333, 0.5, 0.4369], ["Ga", 0.0, 0.8333, 0.4369], ["Ga", 1.0, 0.3333, 0.4369], ["N", 0.0, 0.5, 0.4231], ["N", 0.1667, 0.8333, 0.4231], ["N", 0.0, 0.0, 0.4231], ["N", 0.1667, 0.3333, 0.4231], ["N", 0.3333, 0.6667, 0.4231], ["N", 0.3333, 0.1667, 0.4231], ["N", 0.5, 0.5, 0.4231], ["N", 0.6667, 0.8333, 0.4231], ["N", 0.5, 0.0, 0.4231], ["N", 0.6667, 0.3333, 0.4231], ["N", 0.8333, 0.6667, 0.4231], ["N", 0.8333, 0.1667, 0.4231], ["Ga", 0.0, 0.5, 0.3809], ["Ga", 0.1667, 0.8333, 0.3809], ["Ga", 0.0, 0.0, 0.3809], ["Ga", 0.1667, 0.3333, 0.3809], ["Ga", 0.3333, 0.6667, 0.3809], ["Ga", 0.3333, 0.1667, 0.3809], ["Ga", 0.5, 0.5, 0.3809], ["Ga", 0.6667, 0.8333, 0.3809], ["Ga", 0.5, 0.0, 0.3809], ["Ga", 0.6667, 0.3333, 0.3809], ["Ga", 0.8333, 0.6667, 0.3809], ["Ga", 0.8333, 0.1667, 0.3809], ["N", 0.1667, 0.6667, 0.3671], ["N", 0.3333, 1.0, 0.3671], ["N", 0.1667, 0.1667, 0.3671], ["N", 0.3333, 0.5, 0.3671], ["N", 0.5, 0.8333, 0.3671], ["N", 0.5, 0.3333, 0.3671], ["N", 0.6667, 0.6667, 0.3671], ["N", 0.8333, 1.0, 0.3671], ["N", 0.6667, 0.1667, 0.3671], ["N", 0.8333, 0.5, 0.3671], ["N", 0.0, 0.8333, 0.3671], ["N", 1.0, 0.3333, 0.3671], ["H", 0.3333, 1.0, 0.3451], ["H", 0.1667, 0.1667, 0.3451], ["H", 0.3333, 0.5, 0.3451], ["H", 0.5, 0.8333, 0.3451], ["H", 0.6667, 0.6667, 0.3451], ["H", 0.6667, 0.1667, 0.3451], ["H", 0.8333, 0.5, 0.3451], ["H", 0.0, 0.8333, 0.3451], ["H", 1.0, 0.3333, 0.3451], ["Ga", 0.0054, 0.5028, 0.9975], ["Ga", 0.169, 0.8363, 0.998], ["Ga", 0.0037, 0.0042, 0.0028], ["Ga", 0.1693, 0.3374, 0.0005], ["Ga", 0.3369, 0.6727, 0.9988], ["Ga", 0.3371, 0.17, 0.003], ["Ga", 0.506, 0.5052, 0.9985], ["Ga", 0.6718, 0.8356, 0.0006], ["Ga", 0.5009, 0.0003, 0.0001], ["Ga", 0.6729, 0.3358, 1.0], ["Ga", 0.8395, 0.6719, 0.9986], ["Ga", 0.8313, 0.1678, 0.0002], ["N", 0.1691, 0.668, 0.0129], ["N", 0.3366, 0.002, 0.0142], ["N", 0.1701, 0.1723, 0.0153], ["N", 0.3378, 0.5058, 0.0126], ["N", 0.5038, 0.8351, 0.0134], ["N", 0.5074, 0.3394, 0.0135], ["N", 0.6716, 0.6695, 0.0136], ["N", 0.8351, 0.0033, 0.0146], ["N", 0.6661, 0.1671, 0.0141], ["N", 0.8393, 0.5027, 0.0125], ["N", 0.0057, 0.8381, 0.0139], ["N", 0.0001, 0.334, 0.0131], ["Ga", 0.1666, 0.6666, 0.0551], ["Ga", 0.3333, 0.9993, 0.0559], ["Ga", 0.1669, 0.1677, 0.0568], ["Ga", 0.3344, 0.5013, 0.0553], ["Ga", 0.5002, 0.8332, 0.0557], ["Ga", 0.5018, 0.335, 0.0558], ["Ga", 0.6676, 0.6668, 0.0555], ["Ga", 0.8331, 0.0004, 0.0564], ["Ga", 0.6662, 0.1665, 0.056], ["Ga", 0.8348, 0.5007, 0.0551], ["Ga", 0.0011, 0.8334, 0.0557], ["Ga", 0.9998, 0.3338, 0.0554], ["N", 0.0, 0.5, 0.0698], ["N", 0.1667, 0.8333, 0.0698], ["N", 0.0, 0.0, 0.0698], ["N", 0.1667, 0.3333, 0.0698], ["N", 0.3333, 0.6667, 0.0698], ["N", 0.3333, 0.1667, 0.0698], ["N", 0.5, 0.5, 0.0698], ["N", 0.6667, 0.8333, 0.0698], ["N", 0.5, 0.0, 0.0698], ["N", 0.6667, 0.3333, 0.0698], ["N", 0.8333, 0.6667, 0.0698], ["N", 0.8333, 0.1667, 0.0698], ["Ga", 0.0, 0.5, 0.112], ["Ga", 0.1667, 0.8333, 0.112], ["Ga", 0.0, 0.0, 0.112], ["Ga", 0.1667, 0.3333, 0.112], ["Ga", 0.3333, 0.6667, 0.112], ["Ga", 0.3333, 0.1667, 0.112], ["Ga", 0.5, 0.5, 0.112], ["Ga", 0.6667, 0.8333, 0.112], ["Ga", 0.5, 0.0, 0.112], ["Ga", 0.6667, 0.3333, 0.112], ["Ga", 0.8333, 0.6667, 0.112], ["Ga", 0.8333, 0.1667, 0.112], ["N", 0.1667, 0.6667, 0.1258], ["N", 0.3333, 1.0, 0.1258], ["N", 0.1667, 0.1667, 0.1258], ["N", 0.3333, 0.5, 0.1258], ["N", 0.5, 0.8333, 0.1258], ["N", 0.5, 0.3333, 0.1258], ["N", 0.6667, 0.6667, 0.1258], ["N", 0.8333, 1.0, 0.1258], ["N", 0.6667, 0.1667, 0.1258], ["N", 0.8333, 0.5, 0.1258], ["N", 0.0, 0.8333, 0.1258], ["N", 1.0, 0.3333, 0.1258], ["Ga", 0.1667, 0.6667, 0.168], ["Ga", 0.3333, 1.0, 0.168], ["Ga", 0.1667, 0.1667, 0.168], ["Ga", 0.3333, 0.5, 0.168], ["Ga", 0.5, 0.8333, 0.168], ["Ga", 0.5, 0.3333, 0.168], ["Ga", 0.6667, 0.6667, 0.168], ["Ga", 0.8333, 1.0, 0.168], ["Ga", 0.6667, 0.1667, 0.168], ["Ga", 0.8333, 0.5, 0.168], ["Ga", 0.0, 0.8333, 0.168], ["Ga", 1.0, 0.3333, 0.168], ["N", 0.0, 0.5, 0.1818], ["N", 0.1667, 0.8333, 0.1818], ["N", 0.0, 0.0, 0.1818], ["N", 0.1667, 0.3333, 0.1818], ["N", 0.3333, 0.6667, 0.1818], ["N", 0.3333, 0.1667, 0.1818], ["N", 0.5, 0.5, 0.1818], ["N", 0.6667, 0.8333, 0.1818], ["N", 0.5, 0.0, 0.1818], ["N", 0.6667, 0.3333, 0.1818], ["N", 0.8333, 0.6667, 0.1818], ["N", 0.8333, 0.1667, 0.1818], ["Ga", 0.0, 0.5, 0.224], ["Ga", 0.1667, 0.8333, 0.224], ["Ga", 0.0, 0.0, 0.224], ["Ga", 0.1667, 0.3333, 0.224], ["Ga", 0.3333, 0.6667, 0.224], ["Ga", 0.3333, 0.1667, 0.224], ["Ga", 0.5, 0.5, 0.224], ["Ga", 0.6667, 0.8333, 0.224], ["Ga", 0.5, 0.0, 0.224], ["Ga", 0.6667, 0.3333, 0.224], ["Ga", 0.8333, 0.6667, 0.224], ["Ga", 0.8333, 0.1667, 0.224], ["N", 0.1667, 0.6667, 0.2378], ["N", 0.3333, 1.0, 0.2378], ["N", 0.1667, 0.1667, 0.2378], ["N", 0.3333, 0.5, 0.2378], ["N", 0.5, 0.8333, 0.2378], ["N", 0.5, 0.3333, 0.2378], ["N", 0.6667, 0.6667, 0.2378], ["N", 0.8333, 1.0, 0.2378], ["N", 0.6667, 0.1667, 0.2378], ["N", 0.8333, 0.5, 0.2378], ["N", 0.0, 0.8333, 0.2378], ["N", 1.0, 0.3333, 0.2378], ["H", 0.3333, 1.0, 0.2597], ["H", 0.1667, 0.1667, 0.2597], ["H", 0.3333, 0.5, 0.2597], ["H", 0.5, 0.8333, 0.2597], ["H", 0.6667, 0.6667, 0.2597], ["H", 0.6667, 0.1667, 0.2597], ["H", 0.8333, 0.5, 0.2597], ["H", 0.0, 0.8333, 0.2597], ["H", 1.0, 0.3333, 0.2597], ["O", 0.1201, 0.1932, 0.815], ["O", 0.3143, 0.3046, 0.6935], ["O", 0.1775, 0.3776, 0.7613], ["O", 0.1973, 0.8439, 0.9599], ["Al", 0.4344, 0.4803, 0.8832], ["Al", 0.8795, 0.7144, 0.9252], ["Al", 0.0393, 0.0241, 0.8974], ["O", 0.1487, 0.0972, 0.7411], ["In", 0.3149, 0.8346, 0.7361], ["In", 0.4967, 0.3241, 0.6746], ["Al", 0.7623, 0.0151, 0.774], ["O", 0.9538, 0.1556, 0.6921], ["Al", 0.027, 0.7006, 0.7598], ["In", 0.7197, 0.5457, 0.875], ["Al", 0.2678, 0.0645, 0.7601], ["O", 0.8626, 0.1313, 0.8018], ["O", 0.4015, 0.0522, 0.7411], ["In", 0.4995, 0.3312, 0.94], ["O", 0.5025, 0.0176, 0.8612], ["O", 0.1299, 0.4641, 0.6869], ["Al", 0.9459, 0.0669, 0.8305], ["O", 0.4967, 0.7965, 0.7407], ["O", 0.7327, 0.1227, 0.7473], ["Al", 0.0284, 0.7983, 0.6651], ["Al", 0.7003, 0.5287, 0.7366], ["In", 0.5075, 0.1995, 0.8767], ["In", 0.758, 0.0595, 0.8835], ["O", 0.2963, 0.3792, 0.8606], ["O", 0.5222, 0.5144, 0.9588], ["O", 0.152, 0.469, 0.8299], ["In", 0.7179, 0.7648, 0.8271], ["O", 0.8148, 0.6443, 0.8369], ["O", 0.3691, 0.1853, 0.8433], ["Al", 0.6265, 0.1446, 0.9407], ["O", 0.8698, 0.6864, 0.961], ["O", 0.7426, 0.2091, 0.9098], ["In", 0.8932, 0.4056, 0.9238], ["O", 0.5246, 0.396, 0.896], ["O", 0.1396, 0.8678, 0.746], ["O", 0.5601, 0.6149, 0.8598], ["In", 0.4872, 0.8271, 0.669], ["Al", 0.4758, 0.781, 0.7786], ["O", 0.8978, 0.2522, 0.8569], ["O", 0.0296, 0.4894, 0.9579], ["In", 0.5229, 0.3236, 0.8108], ["Al", 0.0428, 0.4294, 0.8604], ["O", 0.9086, 0.4408, 0.8021], ["Al", 0.5814, 0.72, 0.7209], ["O", 0.3256, 0.85, 0.6889], ["O", 0.5098, 0.5037, 0.8071], ["O", 0.3822, 0.7483, 0.849], ["O", 0.8213, 0.2927, 0.6902], ["O", 0.7934, 0.138, 0.9603], ["Al", 0.3371, 0.8477, 0.9433], ["O", 0.7561, 0.8237, 0.708], ["O", 0.0497, 0.9287, 0.6894], ["O", 0.0014, 0.5672, 0.8552], ["O", 0.2291, 0.0019, 0.7964], ["O", 0.1352, 0.6304, 0.7531], ["In", 0.8147, 0.9474, 0.6705], ["In", 0.7763, 0.25, 0.8221], ["Al", 0.0778, 0.8835, 0.8146], ["O", 0.8235, 0.1814, 0.6436], ["In", 0.573, 0.7097, 0.9299], ["O", 0.0166, 0.7168, 0.7977], ["O", 0.3183, 0.1324, 0.6473], ["O", 0.468, 0.6578, 0.6916], ["O", 0.4982, 0.9887, 0.9593], ["O", 0.6704, 0.3106, 0.9594], ["O", 0.5068, 0.1445, 0.6842], ["O", 0.8724, 0.6791, 0.6456], ["O", 0.3912, 0.8728, 0.7848], ["Al", 0.3583, 0.0004, 0.6645], ["O", 0.2972, 0.8089, 0.905], ["O", 0.6476, 0.8521, 0.7915], ["In", 0.9619, 0.8947, 0.7306], ["O", 0.3888, 0.5588, 0.9101], ["O", 0.8886, 0.0258, 0.9119], ["O", 0.0608, 0.0809, 0.8616], ["O", 0.0753, 0.4504, 0.8987], ["O", 0.1292, 0.3034, 0.6458], ["Al", 0.9824, 0.311, 0.6668], ["In", 0.3167, 0.4742, 0.6727], ["In", 0.5893, 0.195, 0.7559], ["O", 0.7046, 0.8546, 0.9607], ["In", 0.3942, 0.446, 0.7672], ["O", 0.8708, 0.6723, 0.7429], ["O", 0.1847, 0.8575, 0.6443], ["O", 0.0066, 0.0463, 0.9634], ["In", 0.1254, 0.5013, 0.7864], ["O", 0.6719, 0.3244, 0.6455], ["O", 0.5769, 0.8824, 0.9036], ["Al", 0.2219, 0.2108, 0.8458], ["O", 0.3605, 0.6088, 0.7881], ["O", 0.0324, 0.6617, 0.6851], ["O", 0.1689, 0.8713, 0.8455], ["In", 0.2107, 0.5049, 0.9345], ["O", 0.0159, 0.8539, 0.9043], ["O", 0.5694, 0.5786, 0.7411], ["Al", 0.1727, 0.1775, 0.9489], ["O", 0.9353, 0.9135, 0.8128], ["Al", 0.1449, 0.6111, 0.6684], ["In", 0.3735, 0.963, 0.8223], ["In", 0.3721, 0.5671, 0.8325], ["O", 0.2997, 0.6562, 0.6457], ["O", 0.7802, 0.9568, 0.8489], ["O", 0.1778, 0.3338, 0.9601], ["In", 0.1426, 0.1386, 0.6742], ["O", 0.3843, 0.2517, 0.7734], ["O", 0.9968, 0.4782, 0.6447], ["O", 0.1868, 0.1598, 0.913], ["O", 0.8871, 0.0084, 0.7531], ["O", 0.6757, 0.4682, 0.7], ["Al", 0.6636, 0.1629, 0.6649], ["O", 0.8863, 0.5749, 0.9058], ["O", 0.6479, 0.8331, 0.6432], ["In", 0.8337, 0.4921, 0.6726], ["O", 0.6695, 0.0205, 0.6876], ["O", 0.3238, 0.1903, 0.9641], ["O", 0.9844, 0.9963, 0.6432], ["Al", 0.8028, 0.144, 0.7116], ["O", 0.3504, 0.6962, 0.9575], ["O", 0.4882, 0.1519, 0.9197], ["O", 0.5779, 0.162, 0.8025], ["O", 0.7253, 0.6866, 0.9086], ["O", 0.6689, 0.3528, 0.8489], ["O", 0.6729, 0.4012, 0.7618], ["Al", 0.4398, 0.8509, 0.8796], ["In", 0.0718, 0.1723, 0.7717], ["Al", 0.9236, 0.5819, 0.8229], ["O", 0.4674, 0.4602, 0.6455], ["In", 0.1047, 0.7471, 0.8821], ["Al", 0.8443, 0.0169, 0.9483], ["O", 0.501, 0.0038, 0.6424]]}, "definitions": "The barrier for holes is the channel's valence edge less the insulator's, and that for electrons is the insulator's conduction edge less the channel's. By our own rule, the glass's valence edge passes over one filled level for every 20 anions, which in oxides usually puts it 0.2 to 0.7 eV under the highest, and with nitrogen can put it further. Its conduction edge passes over up to as many empty levels that are spread over fewer than ten atoms.", "run_times": ["r²SCAN and HSE06 on the channel's crystal (4 atoms): 11 s on 16 vCPUs (Intel Xeon).", "melt, quench and vibrations of the glass with PET-MAD, 6 runs (120 atoms): 2,174 to 2,295 s each on 4 vCPUs (AMD EPYC).", "r²SCAN relaxation of the glass in the DFT code, 6 runs (120 atoms): 170 to 419 s each on 16 vCPUs (AMD EPYC).", "levels of the glass in the DFT code, once with HSE06 and twice with dielectric-dependent PBE0, 6 runs (120 atoms): 229 to 1,164 s each on 16 vCPUs (AMD EPYC, Intel Xeon).", "melt and quench of the insulator on the channel with PET-MAD, 10 runs (302 atoms): 689 to 1,858 s each on 16 vCPUs (AMD EPYC, Intel Xeon).", "r²SCAN relaxation of the stack in the DFT code, 10 runs (392 atoms): 281 to 630 s each on 16 vCPUs (AMD EPYC, Intel Xeon)."]}